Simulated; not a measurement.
{"film": "amorphous In–Ga oxide (In:Ga = 1:1)", "atoms_in_a_cell": {"In": 36, "Ga": 36, "O": 108}, "method": "Plane-wave PAW calculations in our DFT code, on periodic amorphous cells of about 72 metal atoms, which a learned potential quenched and r²SCAN relaxed. The other methods are single points there, and the nuclei are at rest. DD-PBE0 has 1/ε∞ of exact exchange, and HISS is a double range-separated hybrid. DD-RSH-CAM has Thomas and Fermi's range here, counting the d shells, which isn't fitted to ε(q) as the published method's is. In the gaps that share is 0.275 and that range 1.28 Å⁻¹, while for ε∞ DD-PBE0's share is 1.11 over r²SCAN's ε∞ of the cell. The structures are from the one k-point (¼, ¼, ¼), and the levels and masses from a 2×2×2 mesh that includes Γ. Permittivities are by perturbation theory, with the field on a shifted 2×2×2 mesh. The middle of the smooth cutoff is at 540 eV, or 510 in the hybrids and 570 in TASK, and the ageing's trials were at 330.", "film's_making": "The film is modelled by 8 cubic, periodic and stoichiometric cells of 180 atoms, with no surface and no hydrogen of their own. A learned potential cooled each from a melt, at 10 K/ps from 1,900 to 700 K, at no pressure. r²SCAN relaxed the cells to zero pressure, though a cube keeps a shear stress of about 1 GPa, and aged them: it put a vacancy (neutral, and +2) or a proton at each O, or a hydride beside each metal atom, relaxed, undid that and relaxed again, and kept any form that was over 0.04 eV lower with no O–O or metal–metal bond. A wider search can still find lower ones. A sputtered or ALD film isn't made so, and its structure may differ.", "definitions": "The gap is from the highest filled level to the lowest empty one. The former is a localised tail state, so it isn't a Tauc gap. An edge's zero is the electrostatic potential within 0.5 Å of the O nuclei, less the free atom's, as a mean. It depends on the PAW datasets, so only changes between films in one method mean anything. Those aren't band offsets, since the zero moves with O's neighbours, as a core level does. The mass is the mean of three at the conduction band's minimum, with no carriers. The ions' part is harmonic and at fixed strain, and one soft mode can raise it greatly, so a film's is its cells' median. A metal atom is bonded to each O within 2.65 Å for In, 2.4 for Ga and 2.5 for Zn. The number of atoms that a state is spread over is the inverse of the sum of their shares' squares. Bragg strength is the mean of the three largest |⟨exp(ik·r)⟩|², and crystal-like atoms are counted by Steinhardt's q₆, each for the more ordered of the cations and the anions. A cell that passed 0.35 or 25% was dropped.", "known_errors": "In one cell of InGaZnO₄, Γ alone gave gaps within 0.05 eV (1.1%) of this mesh's in r²SCAN, TASK, HSE06, PBE0, DD-RSH-CAM and G₀W₀, and finer meshes raised r²SCAN's ε∞ by 0.4%. G₀W₀'s gap there, at Γ, was 21% wider from HSE06 than from r²SCAN. Before any ageing, eight cells of InGaZnO₄ that were three times as large had mean gaps at Γ 11 ± 4% narrower in r²SCAN and 7 ± 2% in HSE06 than eight of this size (with standard errors). So the gap isn't converged in size, probably since a larger cell holds a deeper tail state. In r²SCAN those cells were 1.3 ± 0.8% denser, and their mean bonds 0.1 to 0.2% longer. For ten cells drawn at random across the films, r²SCAN in VASP (at 600 eV, with its own PAW datasets) gave gaps at Γ 1.2 to 2.7% narrower than our DFT code's, and pressures of 0.8 to 1.1 GPa, which our DFT code's stiffnesses turn into 0.8 to 1.2% more volume. With harder datasets, at 750 eV and Γ alone, one of them had −0.6 GPa.", "lab_check": "Against measured films, r²SCAN's densities of InGaZnO₄, In₂O₃ and Ga₂O₃ were 2.3% off and the peaks of six bond lengths 0.9% (root mean squares), within our bars of 5 and 2%. Ten measured gaps, of eight compositions from In:Ga:Zn 1:0:1 to Ga₂O₃, were compared with the nearest of ours. On average HSE06's were 21% too narrow, which misses our bar of 15%, r²SCAN's 56%, TASK's 25% and those of G₀W₀ on r²SCAN 6%, while HISS's were 8% too wide, DD-PBE0's 9% and DD-RSH-CAM's 34%. A measured gap is an extrapolated onset, which leaves out the tail states that set these. HSE06's changes with composition were off by 18% of the measured changes (0.14 eV), within our bar of 50%. With no bar set, for InGaZnO₄ and Ga₂O₃ the root of DD-PBE0's ε∞ was 3 to 5% under the refractive index at 620 to 980 nm, and that ε∞ with the ions' part was 1 and 10% over the static permittivity. The masses and edges weren't checked.", "cell": 7, "structure_in_r²SCAN": {"cube's_side_Å": 13.2648, "positions_Å": ["In 11.678 11.466 6.952", "In 5.244 6.357 7.592", "In 11.802 2.778 10.996", "In 11.650 8.109 7.095", "In 8.415 1.153 2.778", "In 10.071 7.752 1.942", "In 0.187 0.204 8.866", "In 0.596 8.460 1.520", "In 11.359 6.147 10.314", "In 3.551 6.732 13.238", "In 7.795 8.825 7.262", "In 3.280 9.044 10.224", "In 12.814 3.407 4.780", "In 0.044 10.017 9.753", "In 11.113 9.426 12.648", "In 5.550 0.885 4.625", "In 6.072 10.154 4.607", "In 1.455 4.816 2.461", "In 12.689 2.552 0.941", "In 11.045 12.871 11.426", "In 3.838 0.267 0.095", "In 2.464 1.966 10.238", "In 4.166 10.031 1.331", "In 3.307 3.390 0.315", "In 0.822 12.117 1.577", "In 2.633 1.602 6.234", "In 8.081 12.245 6.063", "In 4.881 4.236 2.910", "In 4.267 7.590 3.562", "In 7.528 9.700 0.818", "In 11.591 0.306 3.297", "In 5.228 13.263 8.216", "In 5.500 1.765 10.925", "In 9.916 6.017 5.312", "In 0.419 7.158 4.589", "In 2.165 10.134 3.921", "Ga 2.155 11.427 7.225", "Ga 8.100 4.190 11.112", "Ga 0.749 4.498 12.040", "Ga 4.964 3.019 7.978", "Ga 6.309 12.171 1.877", "Ga 9.581 2.121 5.383", "Ga 2.477 1.729 3.219", "Ga 4.840 10.146 8.000", "Ga 3.281 5.114 10.014", "Ga 7.029 6.159 0.773", "Ga 5.810 6.874 11.152", "Ga 10.270 3.957 2.807", "Ga 8.321 12.130 9.228", "Ga 9.974 9.928 9.623", "Ga 8.600 5.740 8.454", "Ga 10.280 4.895 13.175", "Ga 6.942 3.194 0.340", "Ga 12.069 10.348 3.918", "Ga 7.527 12.853 12.366", "Ga 10.496 0.687 8.195", "Ga 9.721 1.875 13.146", "Ga 10.454 11.454 1.373", "Ga 1.310 12.051 11.445", "Ga 7.277 6.662 3.879", "Ga 8.083 2.393 8.298", "Ga 9.644 9.081 4.887", "Ga 0.753 13.037 4.878", "Ga 11.161 3.918 7.746", "Ga 1.225 3.760 7.777", "Ga 0.846 6.813 8.521", "Ga 8.717 7.416 11.053", "Ga 6.358 10.094 11.156", "Ga 6.874 3.876 5.585", "Ga 2.907 5.158 5.452", "Ga 2.595 8.295 6.528", "Ga 0.665 7.635 11.564", "O 11.399 9.855 5.723", "O 4.174 7.826 11.547", "O 1.484 1.983 8.233", "O 1.634 0.115 10.260", "O 7.031 8.348 11.023", "O 9.024 7.377 3.805", "O 11.771 7.073 5.313", "O 1.412 7.996 9.846", "O 9.603 9.838 0.936", "O 1.615 12.148 3.538", "O 5.791 10.000 12.944", "O 4.797 6.106 9.639", "O 6.129 12.234 5.262", "O 3.530 0.858 4.440", "O 11.375 4.182 9.539", "O 8.389 10.081 8.746", "O 1.884 10.425 10.828", "O 2.256 10.114 6.006", "O 7.768 5.415 5.155", "O 1.924 12.519 13.086", "O 11.498 9.729 8.537", "O 11.871 8.233 0.908", "O 10.284 5.510 1.690", "O 9.917 5.188 7.231", "O 9.756 12.322 7.313", "O 4.199 0.644 9.824", "O 10.026 11.751 9.966", "O 7.333 11.691 10.882", "O 6.726 3.153 11.741", "O 1.206 3.744 0.429", "O 0.840 7.740 6.914", "O 12.293 6.802 8.589", "O 8.044 4.706 0.267", "O 2.704 5.045 11.764", "O 5.896 2.965 4.337", "O 10.983 4.502 4.420", "O 5.878 9.434 6.719", "O 0.012 5.982 11.214", "O 10.507 9.478 3.345", "O 0.703 3.029 10.893", "O 9.538 7.978 6.435", "O 12.051 4.155 12.714", "O 3.342 5.209 1.421", "O 1.910 10.156 1.633", "O 7.907 2.608 6.439", "O 12.843 3.861 6.920", "O 2.887 3.504 3.413", "O 10.113 6.377 12.019", "O 12.837 11.858 10.758", "O 1.024 1.631 4.598", "O 5.077 10.152 9.838", "O 2.705 3.689 6.592", "O 3.898 11.702 7.734", "O 8.806 0.851 9.032", "O 8.090 7.663 0.945", "O 13.037 3.617 2.733", "O 7.691 11.926 0.664", "O 0.231 9.212 3.686", "O 1.622 7.719 13.073", "O 13.142 0.719 1.947", "O 12.141 11.371 2.294", "O 2.478 7.934 4.636", "O 8.352 4.020 9.217", "O 5.314 3.215 1.125", "O 9.572 6.996 9.407", "O 4.655 1.524 6.863", "O 6.609 10.463 2.567", "O 9.675 9.059 11.211", "O 2.857 1.526 1.451", "O 3.490 8.854 8.107", "O 8.825 0.485 4.820", "O 5.613 6.135 12.869", "O 9.923 13.008 2.204", "O 12.121 0.160 7.362", "O 4.304 5.635 4.353", "O 7.214 6.856 7.843", "O 10.591 2.690 1.465", "O 8.083 1.855 0.826", "O 5.694 4.379 7.010", "O 4.123 8.005 1.543", "O 10.281 2.341 7.253", "O 6.420 5.792 2.499", "O 5.853 0.400 12.478", "O 1.155 5.161 4.810", "O 6.969 12.266 7.947", "O 6.157 7.998 4.385", "O 8.205 10.164 5.419", "O 9.136 0.433 12.072", "O 3.619 2.012 12.062", "O 11.343 1.812 4.670", "O 6.321 2.086 8.893", "O 9.646 3.444 11.939", "O 1.727 5.216 8.846", "O 0.534 11.251 8.116", "O 7.527 5.922 10.873", "O 11.285 11.491 12.985", "O 8.921 2.966 3.734", "O 11.558 1.390 12.610", "O 4.194 9.868 3.574", "O 4.527 12.057 1.364", "O 11.599 1.040 9.779", "O 0.734 6.723 2.558", "O 12.369 12.152 4.833", "O 1.643 13.029 6.485", "O 6.468 0.456 2.789", "O 3.855 3.438 9.424", "O 3.394 6.513 6.752", "O 12.528 8.778 11.266"], "greatest_shear_stress_from_being_held_cubic_GPa": 0.8}, "network_in_r²SCAN": {"percent_of_atoms_by_their_number_of_bonds": {"In": {"4": 3, "5": 44, "6": 53}, "Ga": {"4": 69, "5": 31}, "O": {"3": 73, "4": 27}}, "bonds'_quartiles_Å": {"In–O": [2.098, 2.141, 2.221], "Ga–O": [1.844, 1.876, 1.915]}, "percent_of_linked_polyhedra_that_share": {"a corner": 79, "an edge": 21, "a face": 0}, "radius_of_a_cell's_widest_void_to_the_nuclei_Å": 2.5, "Bragg_strength": 0.18, "percent_of_crystal-like_atoms": 2, "mean_Bader_charges_e": {"In": 1.96, "Ga": 1.95, "O": -1.31}}, "edge_states_in_HSE06": {"highest_filled": {"atoms_that_it_is_spread_over": 13, "percent_on": {"In": 4, "Ga": 2, "O": 94}}, "lowest_empty": {"atoms_that_it_is_spread_over": 155, "percent_on": {"In": 30, "Ga": 17, "O": 53}}}, "warnings_on_these_values": ["permittivities: soft_polar_mode"], "values": {"gap, in eV": {"r²SCAN": 1.74, "TASK": 2.79, "HSE06": 2.77, "HISS": 3.72, "DD-PBE0": 3.71, "DD-RSH-CAM": 4.42, "G₀W₀ on r²SCAN": 3.17}, "valence edge against a reference at the O atoms, in eV": {"r²SCAN": -10.5, "TASK": -11.05, "HSE06": -11.24, "HISS": -12.27, "DD-PBE0": -11.83, "DD-RSH-CAM": -12.55}, "conduction edge against a reference at the O atoms, in eV": {"r²SCAN": -8.76, "TASK": -8.26, "HSE06": -8.47, "HISS": -8.55, "DD-PBE0": -8.12, "DD-RSH-CAM": -8.13}, "electron's effective mass, in m₀": {"r²SCAN": 0.24, "TASK": 0.293, "HSE06": 0.26}, "optical permittivity ε∞": {"r²SCAN": 3.94, "DD-PBE0": 3.59}, "ions' part of the static permittivity": {"r²SCAN": 9.2}, "density, in g/cm³": {"r²SCAN": 5.96}, "mean In–O bond, in Å": {"r²SCAN": 2.172}, "mean Ga–O bond, in Å": {"r²SCAN": 1.892}, "mean number of bonds of In": {"r²SCAN": 5.5}, "mean number of bonds of Ga": {"r²SCAN": 4.31}, "mean number of bonds of O": {"r²SCAN": 3.27}}, "ageing_in_r²SCAN": {"trials": 541, "of_which_lowered_the_cell": 2, "lower_forms_taken": 2, "each_cell's_fall_in_energy_eV": [0.25], "like_trials_afterwards_at_random_sites": 24, "falls_of_over_0.04_eV_in_those": []}, "note_on_the_runs": "A run of the ageing, or of its test, holds dozens to hundreds of relaxations, of which only the longest gives the steps and atoms below. A figure in a warning there is one run's.", "run_times": ["anneals by molecular dynamics, and relaxations with a learned potential, and not DFT, 7 runs (180 atoms): 117 to 1,114 s each on one shared H100.", "r²SCAN relaxation of the atoms and the volume, in our DFT code (180 atoms): 40 s on 16 vCPUs (AMD EPYC).", "r²SCAN relaxations that age the cell, in our DFT code, 2 runs (179 to 181 atoms): 785 to 1,215 s each on one H200.", "r²SCAN relaxation of the atoms and the volume, in our DFT code (180 atoms): 10 s on one H200.", "permittivities by perturbation theory, in r²SCAN and then DD-PBE0, in our DFT code (180 atoms): 192 s on one H200.", "single points in r²SCAN, TASK, HSE06, HISS, DD-PBE0, DD-RSH-CAM, with the search for lower states, in our DFT code (180 atoms): 220 s on one H200.", "G₀W₀ on r²SCAN, in our DFT code (180 atoms): 42 s on one H200.", "effective masses by perturbation theory, in r²SCAN, TASK and HSE06, in our DFT code (180 atoms): 26 s on one H200.", "r²SCAN relaxations that test the cell's ageing, in our DFT code (179 atoms): 101 s on one H200."]}